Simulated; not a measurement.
{"formula": "Fe3TiSn2(PO4)6", "space_group": "R3", "property": "magnetic ground state among collinear orders", "method": {"name": "r²SCAN+U (U = 2.5 eV on Fe and 1.4 eV on Ti)", "program": "dft", "known_error": "On oxides and halides with a U in our tests, it told rightly whether a magnet has a net moment or is an antiferromagnet in 158 of 184, missed measured ordered moments by 0.3 μB on average, and gave an order to 10 of 11 that really have none. Its competing phases and elements may have used any of our builds. Put on one zero, their energies agreed within 0.13 meV per atom in nine of ten, but about one magnetic run in fifty ended in another state."}, "notes": ["The moments are spins alone, and a site's is that within a sphere whose radius is about 0.4 of its atom's shortest bond.", "A label such as Fe1 counts that element's sites, in the structure's order.", "The values with spin–orbit coupling rest on a further run, with no atom moved and the spins started along c. All the others leave it out.", "In our tests on oxides, the gap in r²SCAN with a U missed measured ones by 0.5 eV on average, and was about as often too wide as too narrow."], "caution": "Some of these results are doubtful; see the notes after them.", "structure": {"cell": {"a": 8.529, "c": 22.103}, "sites": [["Fe", "3a", 0, 0, 0], ["Fe", "3a", 0, 0, 0.197], ["Fe", "3a", 0, 0, 0.4968], ["Ti", "3a", 0, 0, 0.7015], ["Sn", "3a", 0, 0, 0.3489], ["Sn", "3a", 0, 0, 0.8607], ["P", "9b", 0.0449, 0.3756, 0.2642], ["P", "9b", 0.04, 0.662, 0.7617], ["O", "9b", -0.0006, 0.1989, 0.5385], ["O", "9b", 0.0524, 0.8351, 0.0404], ["O", "9b", 0.045, 0.8433, 0.7535], ["O", "9b", 0.0052, 0.1769, 0.2659], ["O", "9b", 0.1371, 0.6733, 0.8208], ["O", "9b", 0.1613, 0.4672, 0.3195], ["O", "9b", 0.1789, 0.4699, 0.6013], ["O", "9b", 0.1561, 0.6597, 0.0965]], "relaxed_in": "r²SCAN+U (U = 2.5 eV on Fe and 1.4 eV on Ti)", "starting_structure": "a calculated one from the Materials Project"}, "values": {"magnetic_order": "antiferromagnetic", "kind_of_order_is_decided_in_this_method": true, "net_moment_μB_per_formula_unit": 0.0, "site_moments_μB": {"Fe1": [3.98, -3.98], "Fe2": [4.03, -4.03], "Fe3": [4.02, -4.02], "Sn1": [0.21, -0.21], "O1": [0.07, -0.07], "O2": [0.09, -0.09], "O4": [0.11, -0.11], "O5": [0.08, -0.08], "O7": [0.04, -0.04], "O8": [0.12, -0.12]}, "with_spin_orbit": {"sizes_of_spin_moments_μB": {"Fe": 4.01, "Sn": {"from": 0.0, "to": 0.21}}}, "without_it_on_the_same_k_points": {"sizes_of_spin_moments_μB": {"Fe": 4.01, "Sn": {"from": 0.0, "to": 0.21}}}, "list_of_orders": [{"order": "the ground state's order (spins opposed in all of the Fe1–Fe2 pairs at 4.35 Å, all of the Fe2–Fe3 pairs at 4.98 Å and none of the Fe1–Fe2 pairs at 5.77 Å)", "energy_meV_per_magnetic_atom": -25}, {"order": "spins opposed in none of the Fe1–Fe2 pairs at 4.35 Å, all of the Fe2–Fe3 pairs at 4.98 Å and all of the Fe1–Fe2 pairs at 5.77 Å", "energy_meV_per_magnetic_atom": -24}, {"order": "spins opposed in none of the Fe1–Fe2 pairs at 4.35 Å, 2/3 of the Fe2–Fe3 pairs at 4.98 Å and 2/3 of the Fe1–Fe2 pairs at 5.77 Å", "energy_meV_per_magnetic_atom": -19.6}, {"order": "parallel spins", "energy_meV_per_magnetic_atom": 0}]}, "ground_state": {"method": "r²SCAN+U", "program": "dft", "energy_above_hull_meV_per_atom": 79}, "notes_on_the_results": {"notes": ["By their coarse meshes of k-points, the list's energies can be several meV off.", "Spins are opposed in all of the Fe1–Fe2 pairs at 4.35 Å and in all of the Fe2–Fe3 pairs at 4.98 Å.", "This is the lowest state found from 17 collinear starts. The list's distances and energies, per Fe, are from rougher runs with fewer k-points, on the structure relaxed from parallel spins. With the full k-points, and relaxed only where that promised a gain, this state lies 25 meV per Fe below parallel spins. Relaxing this order promised next to no gain, so its structure is the one to which the parallel start relaxed. The list leaves out further states, from −19.2 up."]}}